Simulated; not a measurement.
{"material": "amorphous SiO₂/largely crystalline HfO₂ with an oxide layer of 50% Ag and 50% Mg", "family": "dipole layers between amorphous silica and largely crystalline hafnia", "design": {"dopant": "Mg", "codopant": "Ag", "share": 50}, "added_cations_1e14_per_cm2": {"Ag": 3.63, "Mg": 3.63}, "method": "Learned potentials made this structure. NEP89 quenched the two films, and PET-MAD relaxed them, and then, with every mass set to 25 u, melted the middle of the stack at 5000 K, held it at 3200 K for 4.5 ps, cooled it to 1400 K in 9 ps and then to 100 K, and relaxed it. r²SCAN at 500 eV (PAW, Γ point, dipole correction) then relaxed it for up to 12 steps, towards 0.12 eV/Å. Atoms tagged 0 stayed where the potentials put them, and those tagged 2 moved as one body. The undoped stacks' and crystalline oxides' values were calculated beforehand in the DFT code, with the same PAW files. A threshold shift is the vacuum step of a blank, which is the same stack with a layer of HfO₂, less this stack's.", "check_against_measurements": "This method missed its check: for six elements, differences between mean shifts were 0.32 V off, where 0.25 was allowed and predicting no change gives 0.44. That supports a large change's direction, and not its size. The other quantities are unchecked. No measured shift was compared for Ag.", "limits": "There is no silicon channel, gate metal or fixed charge, and the layer was put at the interface by hand. The potentials have no explicit long-range electrostatics. PET-MAD's energies favour large dipoles more than r²SCAN's do, so it probably exaggerates differences between layers. The slab's free faces can set its gap. The melt's height is fixed by an assumed volume for each oxide, which the added thickness mostly repeats.", "note": "This is one small glass. Its step scatters from glass to glass by 0.6 to 1.2 V, depending on the layer, so only the mean of many is a prediction. A state's shares are as the DFT code divides it among the atoms, and another division would give other shares.", "zero_of_the_shifts": "The blank only adds HfO₂ to HfO₂, which should shift nothing, yet its vacuum step lies 0.26 ± 0.05 V from that of the stack with no layer, for an unknown cause. So the zero of these shifts is unsure by about that much, and those from the blank were mostly more negative than the measured ones.", "threshold_shift_of_all_cells_V": {"mean": -0.776, "standard_error": 0.081, "cells": 123, "mean_from_the_stack_with_no_layer": -0.506}, "r2SCAN": {"vacuum_step_hafnia_less_silica_eV": -1.825, "slab_gap_eV": 2.692, "highest_filled_state_shares": {"Si": 0.01, "O": 0.34, "Hf": 0.01, "Ag": 0.64, "Mg": 0.01}, "lowest_empty_state_shares": {"Si": 0.0, "O": 0.4, "Hf": 0.6, "Ag": 0.0, "Mg": 0.0}, "threshold_shift_V": -0.48, "largest_force_left_eV_per_angstrom": 0.083, "dopants": {"Ag": {"effective_coordination_number": 1.9, "oxygen_bond_angstrom": 2.103, "share_of_its_oxygens_on_Si": 0.86, "share_of_its_oxygens_on_Hf": 0.14}, "Mg": {"effective_coordination_number": 3.68, "oxygen_bond_angstrom": 1.971, "share_of_its_oxygens_on_Si": 0.92, "share_of_its_oxygens_on_Hf": 0.23}}, "Si_O_Si_bridges": 40, "oxygens_on_one_Si": 16, "O_O_bonds": 0}, "structure_from_the_learned_potentials": {"cell_angstrom": [10.5, 10.5, 28.0], "elements": "Si O Si Si Si O O Si O O Si O O O O O Si O Si O O O O Si O Si Si O O O O Si O O O Si Si Si O O O Si Si Si Si O Si O O O O O O Si O O Si O O O O O O O O O Si O O Si O O Hf Hf O O O O Hf O Hf O O O O O O O Hf O O O O Hf Hf O O O Hf Hf O O Hf Hf O O O Hf O O O O O O O Hf Hf O Hf O O O O O O O O Hf O Hf O Hf Hf O O Hf O Hf O Hf O Hf Hf O Ag Ag Mg O O Ag O O Mg O Mg O Ag Mg", "tags": "00010100000110000111010101100011010000111011011010101100001101001110101121222121112211121121222212212221221122112221221111221112121121122122111111111111111111", "positions_angstrom": [[4.517, 4.554, 6.107], [3.075, 4.313, 6.8], [4.161, 9.939, 6.124], [6.498, 8.873, 14.276], [8.043, 7.101, 6.19], [4.178, 0.69, 10.181], [4.951, 3.144, 5.451], [3.866, 0.668, 8.605], [1.1, 3.578, 8.467], [8.564, 9.489, 8.556], [5.426, 1.963, 6.468], [7.624, 0.17, 10.675], [6.159, 1.56, 12.46], [9.339, 2.092, 8.195], [1.422, 2.11, 6.36], [8.844, 5.83, 5.593], [1.598, 0.598, 6.941], [4.756, 6.038, 12.244], [3.455, 10.167, 11.406], [6.909, 8.16, 10.123], [9.036, 8.365, 6.252], [4.045, 3.99, 10.8], [6.899, 2.22, 7.033], [10.117, 7.404, 11.384], [2.257, 0.732, 8.419], [4.42, 5.568, 10.655], [8.072, 9.211, 10.057], [7.51, 6.721, 7.688], [4.508, 1.939, 7.822], [8.569, 0.456, 6.299], [0.174, 7.701, 12.869], [2.178, 7.801, 9.826], [5.689, 4.797, 7.214], [2.718, 7.261, 13.427], [2.621, 10.382, 5.905], [6.006, 6.187, 7.986], [9.541, 4.578, 6.309], [8.461, 1.982, 6.814], [3.315, 6.655, 10.202], [5.638, 5.818, 9.562], [9.381, 8.758, 10.922], [9.264, 9.726, 7.088], [4.226, 6.76, 13.693], [1.322, 7.97, 13.973], [1.624, 3.633, 6.914], [2.345, 9.237, 10.646], [7.354, 0.454, 12.238], [5.227, 0.574, 5.653], [7.448, 8.246, 15.383], [0.638, 4.596, 6.05], [0.243, 4.509, 12.545], [5.017, 7.252, 7.266], [0.723, 7.368, 15.348], [5.572, 0.897, 15.59], [9.304, 4.631, 7.942], [4.519, 5.859, 5.116], [5.155, 7.275, 5.639], [0.322, 10.137, 7.133], [0.84, 7.061, 10.394], [4.575, 9.242, 11.95], [6.736, 7.377, 5.255], [4.187, 6.295, 15.269], [4.384, 8.617, 5.218], [4.37, 9.854, 7.764], [2.098, 8.078, 8.271], [9.642, 3.671, 10.358], [9.319, 4.567, 11.746], [8.979, 3.137, 5.792], [9.107, 6.141, 11.335], [10.008, 3.449, 8.828], [3.089, 0.93, 12.401], [8.091, 4.068, 12.6], [3.84, 2.851, 21.364], [1.99, 4.723, 18.81], [9.083, 1.44, 20.878], [3.842, 1.479, 22.838], [2.092, 3.969, 21.061], [2.27, 8.572, 17.246], [0.341, 2.854, 21.359], [5.549, 8.114, 17.323], [7.427, 1.932, 17.617], [2.119, 3.402, 17.264], [5.588, 1.44, 20.878], [3.838, 6.738, 22.809], [0.973, 1.683, 15.373], [4.097, 5.665, 18.459], [7.438, 3.252, 19.242], [2.095, 9.225, 21.05], [5.595, 4.441, 18.932], [1.721, 0.906, 17.919], [7.34, 4.299, 22.882], [9.195, 8.661, 17.357], [3.837, 4.296, 22.884], [0.343, 8.109, 21.33], [5.588, 5.447, 22.448], [9.088, 3.966, 21.067], [9.32, 0.891, 17.666], [3.846, 9.535, 22.868], [9.093, 0.184, 22.456], [7.584, 7.434, 17.206], [5.588, 3.967, 21.072], [0.342, 4.299, 22.876], [7.343, 8.105, 21.334], [3.732, 7.083, 17.075], [0.339, 6.739, 22.802], [5.586, 6.694, 20.856], [4.012, 0.413, 18.774], [0.382, 7.306, 17.273], [5.597, 9.223, 21.053], [2.092, 6.698, 20.852], [1.614, 9.546, 14.115], [0.244, 5.834, 18.926], [7.337, 1.481, 22.839], [0.344, 9.536, 22.868], [0.342, 1.48, 22.829], [9.005, 9.857, 18.933], [3.844, 8.106, 21.331], [7.337, 6.739, 22.81], [9.055, 4.723, 18.594], [3.879, 8.438, 19.263], [9.001, 3.339, 17.118], [7.085, 5.659, 18.324], [9.084, 6.695, 20.852], [7.347, 9.536, 22.873], [9.16, 6.126, 17.034], [5.992, 0.369, 17.08], [0.399, 8.852, 19.214], [2.092, 5.447, 22.44], [1.994, 6.028, 17.26], [7.337, 2.852, 21.365], [0.313, 3.315, 19.118], [5.611, 9.621, 18.743], [9.09, 5.446, 22.442], [3.719, 3.284, 19.311], [7.261, 0.425, 19.079], [5.595, 0.184, 22.457], [2.096, 1.442, 20.876], [0.344, 2.204, 17.162], [9.092, 9.224, 21.05], [2.096, 0.185, 22.454], [6.8, 1.96, 15.416], [2.275, 9.719, 18.871], [3.588, 2.05, 17.643], [7.408, 8.414, 19.144], [2.039, 4.212, 11.548], [0.488, 3.048, 13.94], [5.926, 7.995, 11.684], [8.562, 1.114, 13.076], [5.586, 7.666, 13.715], [10.238, 10.463, 13.539], [7.188, 9.406, 12.896], [4.021, 1.441, 15.655], [7.476, 2.64, 13.632], [5.514, 2.999, 17.549], [2.496, 0.744, 14.328], [5.504, 10.074, 14.696], [1.322, 6.658, 7.033], [4.543, 2.179, 11.535]]}, "structure_after_r2SCAN": {"cell_angstrom": [10.5, 10.5, 28.0], "elements": "Si O Si Si Si O O Si O O Si O O O O O Si O Si O O O O Si O Si Si O O O O Si O O O Si Si Si O O O Si Si Si Si O Si O O O O O O Si O O Si O O O O O O O O O Si O O Si O O Hf Hf O O O O Hf O Hf O O O O O O O Hf O O O O Hf Hf O O O Hf Hf O O Hf Hf O O O Hf O O O O O O O Hf Hf O Hf O O O O O O O O Hf O Hf O Hf Hf O O Hf O Hf O Hf O Hf Hf O Ag Ag Mg O O Ag O O Mg O Mg O Ag Mg", "tags": "00010100000110000111010101100011010000111011011010101100001101001110101121222121112211121121222212212221221122112221221111221112121121122122111111111111111111", "positions_angstrom": [[4.517, 4.554, 6.107], [3.075, 4.313, 6.8], [4.161, 9.939, 6.124], [6.828, 8.725, 14.201], [8.043, 7.101, 6.19], [4.264, 0.642, 10.157], [4.951, 3.144, 5.451], [3.866, 0.668, 8.605], [1.1, 3.578, 8.467], [8.564, 9.489, 8.556], [5.426, 1.963, 6.468], [7.664, 0.127, 10.634], [6.324, 1.487, 12.508], [9.339, 2.092, 8.195], [1.422, 2.11, 6.36], [8.844, 5.83, 5.593], [1.598, 0.598, 6.941], [4.918, 5.96, 12.205], [3.626, 10.085, 11.38], [7.041, 8.069, 10.1], [9.036, 8.365, 6.252], [4.164, 3.901, 10.802], [6.899, 2.22, 7.033], [10.242, 7.408, 11.338], [2.257, 0.732, 8.419], [4.492, 5.487, 10.646], [8.155, 9.167, 10.056], [7.51, 6.721, 7.688], [4.508, 1.939, 7.822], [8.569, 0.456, 6.299], [0.428, 7.661, 12.78], [2.287, 7.738, 9.79], [5.689, 4.797, 7.214], [2.993, 7.248, 13.422], [2.621, 10.382, 5.905], [6.006, 6.187, 7.986], [9.541, 4.578, 6.309], [8.461, 1.982, 6.814], [3.335, 6.534, 10.249], [5.678, 5.804, 9.558], [9.492, 8.769, 10.916], [9.264, 9.726, 7.088], [4.477, 6.686, 13.654], [1.568, 7.94, 13.886], [1.624, 3.633, 6.914], [2.502, 9.145, 10.657], [7.521, 0.4, 12.204], [5.227, 0.574, 5.653], [7.836, 8.051, 15.233], [0.638, 4.596, 6.05], [0.371, 4.513, 12.52], [5.017, 7.252, 7.266], [1.04, 7.298, 15.268], [5.974, 0.77, 15.526], [9.304, 4.631, 7.942], [4.519, 5.859, 5.116], [5.155, 7.275, 5.639], [0.322, 10.137, 7.133], [0.882, 7.064, 10.26], [4.78, 9.19, 11.911], [6.736, 7.377, 5.255], [4.513, 6.185, 15.208], [4.384, 8.617, 5.218], [4.37, 9.854, 7.764], [2.278, 8.023, 8.238], [9.679, 3.678, 10.366], [9.434, 4.586, 11.75], [8.979, 3.137, 5.792], [9.217, 6.16, 11.36], [10.008, 3.449, 8.828], [3.287, 0.849, 12.386], [8.216, 4.092, 12.62], [4.319, 2.789, 21.252], [2.455, 4.64, 18.704], [9.562, 1.378, 20.767], [4.321, 1.416, 22.726], [2.572, 3.906, 20.95], [2.744, 8.516, 17.106], [0.82, 2.792, 21.247], [6.008, 8.011, 17.231], [7.891, 1.82, 17.515], [2.583, 3.324, 17.169], [6.068, 1.378, 20.766], [4.317, 6.676, 22.697], [1.381, 1.682, 15.264], [4.556, 5.558, 18.357], [7.906, 3.158, 19.138], [2.574, 9.163, 20.938], [6.061, 4.337, 18.814], [2.183, 0.818, 17.803], [7.82, 4.237, 22.771], [9.616, 8.579, 17.218], [4.316, 4.234, 22.772], [0.823, 8.046, 21.218], [6.068, 5.384, 22.336], [9.568, 3.904, 20.955], [9.786, 0.796, 17.57], [4.325, 9.472, 22.756], [9.572, 0.122, 22.344], [8.03, 7.324, 17.083], [6.067, 3.904, 20.96], [0.822, 4.237, 22.765], [7.822, 8.043, 21.222], [4.177, 7.014, 17.012], [0.819, 6.676, 22.69], [6.065, 6.631, 20.744], [4.466, 0.313, 18.697], [0.811, 7.222, 17.188], [6.077, 9.161, 20.941], [2.572, 6.636, 20.74], [1.824, 9.52, 14.036], [0.697, 5.725, 18.847], [7.817, 1.418, 22.728], [0.824, 9.474, 22.756], [0.822, 1.418, 22.717], [9.465, 9.752, 18.805], [4.324, 8.044, 21.22], [7.817, 6.677, 22.699], [9.511, 4.625, 18.484], [4.334, 8.332, 19.145], [9.456, 3.244, 17.012], [7.537, 5.558, 18.208], [9.564, 6.633, 20.741], [7.826, 9.473, 22.762], [9.62, 6.031, 16.956], [6.422, 0.273, 17.019], [0.862, 8.741, 19.089], [2.571, 5.384, 22.329], [2.438, 5.98, 17.195], [7.817, 2.79, 21.253], [0.781, 3.218, 19.028], [6.075, 9.521, 18.64], [9.569, 5.384, 22.331], [4.191, 3.194, 19.214], [7.734, 0.328, 18.981], [6.075, 0.122, 22.345], [2.575, 1.38, 20.765], [0.794, 2.129, 17.066], [9.572, 9.161, 20.939], [2.575, 0.122, 22.342], [7.212, 1.817, 15.347], [2.74, 9.633, 18.739], [4.034, 1.958, 17.563], [7.872, 8.318, 19.04], [2.132, 4.095, 11.492], [0.768, 3.052, 13.875], [6.059, 7.866, 11.626], [8.782, 1.091, 12.935], [5.861, 7.564, 13.636], [10.521, 10.522, 13.364], [7.444, 9.344, 12.841], [4.435, 1.338, 15.597], [7.71, 2.589, 13.57], [5.974, 2.906, 17.446], [2.815, 0.655, 14.297], [5.847, 9.899, 14.722], [1.378, 6.65, 7.01], [4.712, 2.096, 11.524]]}, "run_times": ["melt and quench of 2 cells with the learned potential PET-MAD, 64 runs (158 atoms): 2,712 to 5,168 s each on 4 vCPUs (AMD EPYC, Intel Xeon).", "r²SCAN relaxation, 124 runs (158 atoms): 103 to 993 s each on 16 vCPUs (AMD EPYC, Intel Xeon).", "HSE06 single point, 3 runs (158 atoms): 887 to 1,082 s each on 16 vCPUs (Intel Xeon)."]}